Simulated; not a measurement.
{"formula": "CaCr2F10", "space_group": "C2", "property": "piezoelectric response", "method": {"name": "r²SCAN+U (U = 1 eV on Cr), from the Berry phases and stresses of strained cells, the Born charges and the vibrations at Γ, at 0 K", "program": "dft", "known_error": "In our tests of r²SCAN on three crystals like wurtzite, d₃₃ was 2 to 20% from the measured one, and a soft crystal's coefficients, or those whose electrons' and atoms' parts largely cancel, can be much further off; none of those tests was on a magnet."}, "notes": ["The remaining notes are on the crystal's structure and ground state.", "In our tests on five chlorides and bromides, the gap in r²SCAN with a U was up to 1.5 eV too narrow. We have tested no fluoride, whose gap may be several eV too narrow.", "r²SCAN+U can choose the wrong magnetic order, or give one to a crystal that really has none."], "values": {"largest_longitudinal_e_C_per_m2": null, "largest_longitudinal_d_pC_per_N": null, "largest_shear_d_pC_per_N": null, "size_of_hydrostatic_d_pC_per_N": null, "largest_longitudinal_g_mV_m_per_N": null, "largest_thickness_coupling_k2_percent": null, "largest_shear_thickness_coupling_k2_percent": null, "largest_clamped_film_e31f_C_per_m2": null, "largest_harvesting_figure_GPa": null, "e_C_per_m2": null, "d_pC_per_N": null}, "structure": {"cell": {"a": 8.908, "b": 6.437, "c": 7.423, "beta": 115.53}, "sites": [["Ca", "2a", 0, 0, 0], ["Cr", "4c", 0.0048, 0.4572, 0.2552], ["F", "2a", 0, 0.3811, 0], ["F", "2b", 0, 0.5247, 0.5], ["F", "4c", 0.0124, 0.73, 0.2022], ["F", "4c", 0.0238, 0.1833, 0.7296], ["F", "4c", 0.2188, 0.4362, 0.3683], ["F", "4c", 0.2235, 0.4834, 0.8688]], "relaxed_in": "r²SCAN+U (U = 1 eV on Cr)", "starting_structure": "a calculated one from the Materials Project"}, "ground_state": {"method": "r²SCAN+U", "program": "dft", "energy_above_hull_meV_per_atom": 12, "magnetic_order": "antiferromagnetic"}, "notes_on_the_results": {"notes": ["No reliable coefficients were found. A vibration at Γ is imaginary, at 37i cm⁻¹, so in r²SCAN+U the crystal would distort, unless zero-point motion or heat holds it. The response to a strain is given only at a minimum. That vibration's kinetic energy is 100% F. Moving the atoms along the vibration at 37i cm⁻¹ would lower the space group to P1."]}, "run_times": {"this_property": ["r²SCAN+U finite-difference Γ-point phonons with their ground state, 2 runs (13 atoms, spin-polarised): 61 min (144 k-points) and 98 min (432 k-points) on 16 vCPUs (AMD EPYC).", "r²SCAN+U single point with Berry-phase polarisation, 40 runs (13 atoms, 245 k-points, spin-polarised): 27 to 45 s each on 16 vCPUs (AMD EPYC), summing to 24 min.", "HSE06 single point (13 atoms, 48 k-points, spin-polarised): 6.3 min on 16 vCPUs (AMD EPYC).", "HSE06 DFPT permittivity and Born charges with their ground state (13 atoms, 48 k-points, further k-points of its own for the field's response, spin-polarised): 5.4 min on 32 vCPUs (AMD EPYC).", "Together these used 53 vCPU-hours."]}}